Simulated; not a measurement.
{"formula": "BaAuIn", "space_group": "P-6m2", "property": "Mössbauer parameters", "of": {"nucleus": "197Au"}, "method": {"name": "r²SCAN", "program": "dft", "known_error": "Those of linear gold(I) were 11 to 38% too small, and those of square-planar gold(III) up to 1.9 mm/s off, most of all where the measured one is near zero."}, "notes": ["Spin–orbit coupling is left out, which can move the gradients at and beside Au and In. In our tests it moved some heavy elements' by next to nothing, and Bi's in Bi₂Se₃ by over half.", "The line was fitted to shifts from −1.47 to +2.45 mm/s, so one outside that range may be further off."], "caution": "The crystal's structure or ground state is in some doubt; see the notes after the results.", "structure": {"cell": {"a": 4.894, "c": 4.517}, "sites": [["Ba", "1a", 0, 0, 0], ["Au", "1d", "1/3", "2/3", 0.5], ["In", "1f", "2/3", "1/3", 0.5]], "relaxed_in": "r²SCAN", "starting_structure": "a calculated one from the Alexandria database"}, "values": {"sites": {"Au": {"isomer_shift_mm_per_s": null, "quadrupole_splitting_mm_per_s": 3.86, "Vzz_1e21_V_per_m2": 36.4, "asymmetry": 0, "Vzz_axis": "along c"}}}, "ground_state": {"method": "r²SCAN", "program": "dft", "energy_above_hull_meV_per_atom": 42, "magnetic_order": "none"}, "notes_on_the_results": {"notes": ["The parameters are for atoms at rest. Velocities are for the γ ray of 77.3 keV. The splitting has the sign of eQVzz, for the ground level's tabulated quadrupole moment Q of +547 mb (Stone, IAEA, INDC(NDS)-0833, 2021).", "At Au the isomer shift comes out as +4.92 mm/s.", "By Löwdin's projections in the DFT code, Au's d orbitals hold 9.68 electrons, and dxy + dx²−y² − (dxz + dyz)/2 − dz² is −0.06, with z along the axis of Vzz. These counts move charge from anions to cations, so they compare only between sites with like neighbours, and to about 0.03 electron. A positive imbalance makes Vzz more positive, but uneven p orbitals, which aren't counted, often outweigh it.", "The isomer shift is against a source in Pt, from the density at the nucleus by a straight line that is fitted to the measured shifts of 12 sites. It misses those by nearly a fifth of their range, so the shift isn't given as a value.", "The remaining notes are on the crystal's structure and ground state.", "Another structure of this formula, one built by analogy with a form of SrAuIn, in space group Pnma, lies 22 meV per atom below the crystal."]}, "run_times": {"this_property": ["r²SCAN single point with electric field gradients (3 atoms, 13,225 k-points): 2.1 min on 4 vCPUs (Intel Xeon).", "r²SCAN single point with electric field gradients on a coarser k-mesh as a check (3 atoms, 5,202 k-points): 28 s on 4 vCPUs (Intel Xeon).", "r²SCAN single point (3 atoms, 2,940 k-points): 25 s on 4 vCPUs (Intel Xeon).", "Together these used 12 vCPU-minutes."]}}